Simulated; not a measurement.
{"film": "TiSi2", "face": "C54-TiSi₂(131)", "precursor": "Ti(CH3)Cl3", "co_reactants": ["Si3H8"], "about": "A calculated cycle of thermal atomic layer deposition (ALD), in growth on one face of the film itself, so it says nothing of nucleation on another material. Its values are calculated, and use a measurement only where they say so. The precursor and the process may never have been tried, and volatility wasn't calculated. * marks an adsorbed species, (g) a gas and (s) a solid. Formulas show which atoms are joined, and no multiple bonds.", "caveat": "In rev-vdW-DF2's tests of this slab with Cl, CO and an adatom, a finer k-mesh than the energies' moved an energy of adsorption by up to 0.01 eV (0.8%), a wider cell (where the site was the same) by 0.008 eV (0.5%), and more held layers by 0.01 eV (0.7%), where the percentages are of those energies' mean size. By rev-vdW-DF2's static energies this ending would take up more Si even at the film's Si-poor limit, so a lone fragment here binds to a face that would probably be partly covered. The film is taken to be this form of the crystal, though it may grow in another, or be amorphous.", "series": ["Thermal ALD on C54-TiSi₂(131) with Si3H8, in which the metal's precursor changes", "Thermal ALD on C54-TiSi₂(131) from Ti(CH3)Cl3, in which the co-reactant changes", "Thermal ALD from Ti(CH3)Cl3 and Si3H8, in which the film or its face changes"], "conditions": "Ti(CH3)Cl3 at 10 Pa for 2 s, then Si3H8 at 100 Pa for 10 s, each followed by 5 s in vacuum.", "method": {"slab": "The slab was cut from the crystal at rev-vdW-DF2's lattice (a = 4.805, b = 8.267, c = 8.541 Å), and is 7.5 Å thick, with its lowest 50% of atoms held and Si and Ti outermost. In rev-vdW-DF2 its surface energy is 10% above that of the lowest face that was tried, (111), at chemical potentials midway between those of the film's equilibria with its two neighbouring solids.", "dft": "Plane-wave PAW DFT in our DFT code. Each adsorbed fragment and each step was calculated alone on a slab about 11 to 14 Å wide. Learned potentials proposed poses and paths, and rev-vdW-DF2 gave the structures and the adsorbates' harmonic vibrations. r²SCAN+rVV10, optB88-vdW and RPBE are single points on those. optB88-vdW is close kin to rev-vdW-DF2, so their agreement shows little. RPBE has no dispersion, and can leave a molecule unbound on those structures, which acts as a false barrier to its landing, so its kinetics means little for bulky precursors.", "network": "The steps were listed by rule: the loss of each ligand, the scissions of small fragments, chosen transfers of H and of ligands, and the ways to volatile products. A step outside that list may be faster. A metal complex or silane that any of our cycles doses is taken only in the pose in which it lands, even where a step makes it on the face. Some have a form that is lower by 0.2 to about 2 eV, so such a step can be far too slow. No step here joins C* to C2*, which can matter. ", "rates": "Harmonic transition-state theory, on the adsorbates' own modes less a saddle's lowest, with those under 50 cm⁻¹ raised to that, and ideal gases with their full entropy. There's no tunnelling, and equivalent paths count once. Diffusion and a molecule's landing in its adsorbed state are assumed to have no barrier. An atom joins or leaves a solid, with no barrier, as a bare adatom. On a flat face a lone one usually lies well above the solid, so the last ligand may leave more easily at a real step or island. A metal atom can also do so with one of the face's O, as at a kink, and in a further run with one halogen. Either can give etching, which may or may not be real. Where DFT's layers of a compound film's own elements, or of Al or Zn, gather into islands, atoms also pass straight between those and the solids, which can speed etching as well as growth, though a step's values are a lone adatom's. Other atoms first have to leave theirs.", "simulation": "Our own mean-field rate equations, with 15 sites a nm² and nothing fitted to measurements, ran from the clean face for up to 100 cycles. Residues can go on building up for thousands, so even a growth that isn't marked as still changing may later fall, or stop. By-products never return, one with a metal, Si or B but no C or H leaves no faster than its vapour pressure in that functional allows (where it isn't also a reactant, and the calculated solids and 100 Pa of O2 can make it up; RPBE's is often many powers of ten above the others', and can give false etching), and the face keeps its structure. In a cycle, residues stay on top and block the face, and a solid that their chemical potentials favour is only noted. The precursor was also run by itself, on the steps that all its cycles on this face share, and once more with its metal's carbides, nitrides, oxides and phosphides free to grow and one atomic layer of the film within reach. Any carbon of its own can also become graphite, with no barrier, in a third such run, and in no other. In those three its own O, and its N except on a nitride, are crowded as its other fragments are. No other solid has a surface of its own, so the model can miss the growth of an oxide that ends a real window. The cycles ended sooner only where they repeated exactly, or were very slow to integrate. Any others are marked as still changing if their deposit varied by over 5% plus 0.005 atoms a nm² in the last 30, unless they swing. A swing's mean can depend on the time steps. The metal and each calculated compound of the film's two elements can grow, with no barrier to nucleation or to mixing, though a bare metal atom reaches a compound only through its pure solid, and one atomic layer of the earlier film can react in each cycle, or in the whole of a reactant's run by itself. Many windows rest on that depth. Si or B that nothing takes up stays adsorbed, so its dose limits itself by assumption. Bare foreign adatoms that are under 1e-20 a site name no solid, unless the face also holds islands of them, or bare carbon chains.", "crowding": "A fragment's binding weakens as in DFT's layers of it, or of one with the same two or more atoms other than H, and steeply beyond the densest, which a small cell can make too sharp for a large ligand. Any other, and NH3, is raised by the layer's spreading pressure times its van der Waals footprint, and if it's volatile by at most its binding. Any attraction in DFT's layers is left out, unless single atoms gather into islands. A gas with a calculated vapour pressure counts as volatile above 1e-4 Pa, a sharp switch that can itself start or stop the growth. Only this cycle's own layers lend their curves, so another cycle on this face may crowd the same fragment differently. A molecule that may lie on top of the layer takes almost no room, so one that evaporates slowly can pile up past a layer. A metal complex's saddle is raised as its reactants are, and any other by the mean of its two sides. There are no hydrogen bonds between unlike species, so NH3 and H2O are hindered too much. In 5678 of our rev-vdW-DF2 calculations of a fragment or a saddle in a layer of another, made after this rule was chosen, the mean rise was 0.52 eV, and 0.80 eV by this rule, whose mean error was 0.50 eV (77% of the rises' mean size). 40% of those layers were of O, CO, Cl or F, and 75% on pure metals. A full layer can jam, since a step's products need their whole size in it, which can give a false lack of growth. Growth can be very sensitive to those sizes: making one residue 7% smaller cut one cycle's a hundredfold, and giving fragments that differ only in H their own sizes, in place of one, moved some onsets by over 200 K, in several functionals alike. The model also assumes that H crowds only H, that bare metal atoms crowd only each other, that a co-reactant's own O, N, halogen, Si, B, Al or Zn species crowd only each other (but for O beside a halide or oxide precursor), and that all the rest crowd each other. In DFT's layers those groups do crowd each other. The assumption stands in for a real layer's defects and for reactions on top of it, so the groups' amounts can add up to more than a real face holds. One further run has a single group."}, "checks_against_measurements": ["This model missed our pass mark against published processes (70% of each outcome right, and temperatures within 50 K, better than guessing their median and 75% in order). So did an earlier version, whose cases guided its changes. It ran at its own doses, on flat faces, and is fitted to no case, but wasn't built blind to any. Growth counted, self-limited or not, at any temperature that the paper tried, unless one foreign solid stayed favoured. The figures are rev-vdW-DF2's. Its new cases are too few for a pass. Of 6 processes that grew the metal, it grew it in 3, but all of those are just old cases with one more dose. In 6 that grew an oxide or a nitride, it grew no metal, but nothing else either. For 7 precursors, its temperatures of decomposition were a mean 219 K from the published ones (42% of the absolute temperature; +162 K with its sign), or 120 K (23%; +40 K) if their carbon can become graphite, against 85 K for guessing their median. Many of the published ones are only upper bounds, and one is disputed. On the old cases, which are no test of the changes, it grew the metal in 19 of the 24 that did (RPBE in 4, and rev-vdW-DF2 in 2 if every adsorbate crowds every other), and wrongly in 3 of the 11 that didn't. It was off by 78 K (16%; +58 K) in 18 lowest reported temperatures of growth, against 47 K for guessing, and by 267 K (50%; +255 K) in 8 of decomposition, or 126 K (24%; +37 K) with graphite, against 86 K. Temperatures outside 50 to 650 °C count as those ends, and without graphite 9 of the 15 precursors didn't decompose below 650 °C. Most of the processes that grew the metal burn the ligands of Ru, Rh or Ir, and none confirms the model's growth from a chloride, or of a silicide or an aluminide.", "The model also missed our pass mark on published processes for Co, Cu, Ni, Pt, W and four nitrides, with no silicide or aluminide among them. They were listed beforehand, but the model was then changed after runs on closely related cycles, and a few weren't calculated. In rev-vdW-DF2 it grew the metal in 13 of 15 that did (7 if every adsorbate crowds every other, and 4 in RPBE), though two of those were only a Cu precursor's own decomposition. The count stayed at 13 until more of nitrogen's steps were added, which made it 14, but that came after these results had been seen, so the gain is no test. It grew the metal in just 2 of 12 more that had been set aside as poorer tests. It grew a conducting nitride in 2 of 10 that did, and only from 450 °C. Of 28 that gave an oxide, another nitride or nothing, it wrongly grew the conductor in 11 (4 with that crowding), and nothing in 14. With O₂ or O₃ as the only co-reactant, all 12 processes of Co, Cu, Ni and W really gave oxides, but it gave the metal in 7. It was off by a mean 122 K (23% of the absolute temperature; +89 K with its sign) in 11 lowest reported temperatures of growth, most of all on the nitrides, against 79 K for guessing their median. In 11 temperatures of decomposition, many only bounds and none on Cu or Ni, it was off by 264 K (51%; +264 K), or 135 K (26%; +84 K) with graphite, against 66 K. Those figures count as 650 °C the 2 that didn't grow below that, and the 7 that didn't decompose (1 with graphite).", "Against the tabulated enthalpies of 26 whole reactions of 12 precursors (halides, carbonyls and RuO₄), for each molecule of precursor, the mean absolute error was 1.57 eV (47% of the mean size) in rev-vdW-DF2, 1.59 (47%) in r²SCAN+rVV10, 1.94 (57%) in optB88-vdW and 1.76 (52%) in RPBE. Every one was too far uphill in every method, so the methods' spread doesn't show this error. VASP repeated three of them in all but RPBE, and was a further 0.05 to 0.36 eV uphill (2% to 13% of the error). In rev-vdW-DF2, 93 differences between them of over 0.3 eV (5.1 on average) were 15% off, and 95% had the right sign. So rev-vdW-DF2 missed our pass mark (0.5 eV and 15%). For 3 that burn two precursors' ligands, the mean absolute error was 5.53 eV (8.9% of the mean size) in rev-vdW-DF2, 4.46 (7.1%) in r²SCAN+rVV10, 5.67 (9.1%) in optB88-vdW and 4.88 (7.8%) in RPBE. So rev-vdW-DF2 missed our pass mark (the same).", "Against 15 barriers of small molecules on Ru, Rh, Ir and NiAl, derived from measurements (three are those of functionals that match molecular beams, one of them RPBE), the mean absolute error was 0.41 eV (46% of the mean size) in rev-vdW-DF2, 0.50 (55%) in r²SCAN+rVV10, 0.35 (39%) in optB88-vdW and 0.16 (18%) in RPBE. On average rev-vdW-DF2 put the 7 from the gas 0.56 eV (77%) too low, the 5 splittings on the surface 0.29 eV (31%) too low and the 3 recombinations 0.28 eV (22%) too high. In rev-vdW-DF2, 29 differences between them of over 0.2 eV (0.87 on average) were 58% off, and 86% had the right sign. So rev-vdW-DF2 missed our pass mark (0.2 eV and 25%, with differences under 50% off and 85% right in sign). RPBE met it. Trends between faces are barely tested. No measured case had a halogen, a precursor or a large ligand, or was on Mo or a silicide.", "Against 9 binding energies of H, O and small molecules on Ru, Rh and Ir, derived from measurements, the mean absolute error was 0.33 eV (29% of the mean size) in rev-vdW-DF2, 0.49 (43%) in r²SCAN+rVV10, 0.33 (29%) in optB88-vdW and 0.29 (25%) in RPBE. In rev-vdW-DF2, all of them were too strong. RPBE's error is mostly that of NH₃ and two alkanes, which it binds too weakly or not at all. In rev-vdW-DF2, 7 differences between them of over 0.2 eV (0.61 on average) were 25% off, and 100% had the right sign. So rev-vdW-DF2 missed our pass mark (0.2 eV and 25%, with differences under 50% off and 85% right in sign). Trends between faces are barely tested. No measured case had a halogen, a precursor or a large ligand, or was on Mo or a compound."], "this_network": {"fragments": 57, "steps": {"with a saddle": 82, "with no saddle on their lowest proposed path": 3, "with an estimated top": 2, "dropped, since a fragment of theirs falls apart by itself": 2, "left out for want of a value": 1}, "layers": 12, "left_out": ["SiCl* + H* → HCl* + Si*"]}, "how_steps_are_given": "Each functional's list is the reaction energy and the barrier (electronic, in eV), and log10 of the rate constant per second at 200, 300 and 400 °C. All are for the bare face, and count from reactants that lie apart, so crowding changes them. A rate is the constant times each reactant's coverage, and a landing's is for one site at its dose's pressure. The bonds and the prefactor are rev-vdW-DF2's, and the prefactor goes with the electronic barrier at 300 °C. The lists of fastest steps rank only scissions, chosen transfers and desorption, and not additions or most other reverse steps, which may be faster.", "cycle": {"simulation": "rev-vdW-DF2's at 400 °C", "outcome": "no growth of TiSi2, with solid C favoured", "route": "A closed route for one unit of film, which doesn't run at any useful rate. It's pieced together from the commonest steps in any of that simulation's cycles, with a preference for taking up a co-reactant and for ordinary by-products.", "net": {"reaction": "Ti(CH3)Cl3(g) + 7/6 Si3H8(g) → TiSi2(s) + 3/2 SiCl2(g) + 1/8 C2H4(g) + 53/12 H2(g) + 3/4 CH4(g)", "electronic energy, and free energy at 200, 300 and 400 °C with each gas at 1 bar, in eV": {"rev-vdW-DF2": [0.66, -1.83, -2.31, -2.78], "r²SCAN+rVV10": [1.36, -1.13, -1.61, -2.09], "optB88-vdW": [1.17, -1.33, -1.8, -2.28], "RPBE": [1.2, -1.29, -1.77, -2.25]}, "agreement": "The functionals agree on the sign at 300 °C, where they differ by up to 0.70 eV, or 37% of its mean size.", "by_other_methods": {"about": "Enthalpy at 298 K, partly from measurement. The gases and the solid's free atoms are in each method, in Gaussians, with rev-vdW-DF2's vibrations. The atoms condense by their elements' measured enthalpies of sublimation (CRC Handbook, 2000), and a compound forms from its elements in rev-vdW-DF2. It has no spin–orbit coupling, whose lowering of a heavy atom would put deposition further downhill. No rate or simulation uses it. Against the tabulated enthalpies of 12 reductions of gaseous halides and oxides by H₂, the mean absolute error was 0.46 eV (20% of the mean size) in ωB97M-V, 0.55 (23%) in ωB97M(2) and 0.35 (15%) in CCSD(T). So ωB97M-V missed our pass mark (0.5 eV and 15%). On the 26 reactions by which the slabs' methods were checked, the mean absolute error was 0.72 eV (21% of the mean size) in ωB97M-V, 0.85 (25%) in ωB97M(2) and 0.32 (9.4%) in CCSD(T). On the 3 that burn ligands, the mean absolute error was 1.68 eV (2.7% of the mean size) in ωB97M-V, 1.68 (2.7%) in ωB97M(2) and 0.32 (2.1%) in CCSD(T) (on the 1 that gave a value). No scored case had Rh or Ir.", "enthalpy_at_25_°C_eV": {"CCSD(T)": 0.25, "ωB97M-V": -0.22, "ωB97M(2)": 0.16}}}, "doses": [{"dose": "Ti(CH3)Cl3", "sum": "Ti(CH3)Cl3(g) → TiCl3* + 3/4 CH4(g) + 1/8 C2*", "steps": [{"step": "Ti(CH3)Cl3(g) → Ti(CH3)Cl3*", "rev-vdW-DF2": [-3.15, 0.0, 3.8, 3.8, 3.7], "r²SCAN+rVV10": [-3.23, 0.0, 3.8, 3.8, 3.7], "optB88-vdW": [-3.13, 0.0, 3.8, 3.8, 3.7], "RPBE": [-1.48, 0.0, 3.8, 3.8, 3.7]}, {"step": "Ti(CH3)Cl3* → TiCl3* + CH3*", "note": "Its lowest proposed path had no saddle. Any further barrier is the height of a pose on that path over the lowest one.", "rev-vdW-DF2": [-0.87, 0.0, 13.0, 13.1, 13.1], "r²SCAN+rVV10": [-1.03, 0.0, 13.0, 13.1, 13.1], "optB88-vdW": [-0.91, 0.0, 13.0, 13.1, 13.1], "RPBE": [-1.11, 0.0, 13.0, 13.1, 13.1], "log10_prefactor": 13.1}, {"step": "CH3* → CH2* + H*", "times": "1/4", "rev-vdW-DF2": [0.02, 0.8, 5.5, 6.7, 7.6], "r²SCAN+rVV10": [0.04, 0.84, 5.0, 6.3, 7.3], "optB88-vdW": [0.06, 0.83, 5.1, 6.4, 7.4], "RPBE": [0.19, 0.89, 4.5, 5.9, 6.9], "bonds_at_the_saddle": "C–H 1.67 Å", "log10_prefactor": 13.7}, {"step": "CH2* → CH* + H*", "times": "1/4", "rev-vdW-DF2": [0.16, 0.8, 5.6, 7.0, 7.9], "r²SCAN+rVV10": [0.13, 0.88, 4.8, 6.2, 7.3], "optB88-vdW": [0.1, 0.83, 5.3, 6.7, 7.6], "RPBE": [0.25, 0.82, 5.4, 6.7, 7.7], "bonds_at_the_saddle": "C–H 1.66 Å", "log10_prefactor": 13.9}, {"step": "CH* → C* + H*", "times": "1/4", "rev-vdW-DF2": [0.74, 1.53, -1.9, 0.7, 2.6], "r²SCAN+rVV10": [0.84, 1.72, -4.0, -1.0, 1.1], "optB88-vdW": [0.7, 1.61, -2.8, 0.0, 2.0], "RPBE": [0.85, 1.56, -2.3, 0.4, 2.3], "bonds_at_the_saddle": "C–H 1.71 Å", "log10_prefactor": 14.2}, {"step": "CH3* + H* → CH4*", "times": "3/4", "rev-vdW-DF2": [-0.33, 0.63, 7.4, 8.5, 9.3], "r²SCAN+rVV10": [-0.35, 0.66, 7.1, 8.3, 9.1], "optB88-vdW": [-0.35, 0.63, 7.4, 8.5, 9.4], "RPBE": [-0.51, 0.54, 8.4, 9.3, 10.0], "bonds_at_the_saddle": "C–H 1.75 Å", "log10_prefactor": 14.1}, {"step": "CH4* → CH4(g)", "times": "3/4", "rev-vdW-DF2": [0.44, 0.44, 9.9, 10.6, 11.0], "r²SCAN+rVV10": [0.51, 0.51, 9.2, 10.0, 10.5], "optB88-vdW": [0.46, 0.46, 9.8, 10.4, 10.9], "RPBE": [0.04, 0.04, 13.0, 13.1, 13.1], "log10_prefactor": 14.5}, {"step": "2 C* → C2*", "times": "1/8", "rev-vdW-DF2": [-0.7, 0.98, 2.5, 4.3, 5.5], "r²SCAN+rVV10": [-0.61, 1.2, 0.1, 2.3, 3.9], "optB88-vdW": [-0.44, 1.04, 1.8, 3.7, 5.0], "RPBE": [-0.84, 0.9, 3.3, 5.0, 6.1], "bonds_at_the_saddle": "C–C 2.20 Å", "log10_prefactor": 12.9}]}, {"dose": "Si3H8", "sum": "TiCl3* + 7/6 Si3H8(g) + 1/8 C2* → TiSi2(s) + 3/2 SiCl2(g) + 1/8 C2H4(g) + 53/12 H2(g)", "steps": [{"step": "Si3H8(g) → Si3H8*", "times": "7/6", "rev-vdW-DF2": [-2.23, 0.0, 4.9, 4.9, 4.8], "r²SCAN+rVV10": [-2.44, 0.0, 4.9, 4.9, 4.8], "optB88-vdW": [-1.89, 0.0, 4.9, 4.9, 4.8], "RPBE": [-0.68, 0.0, 4.9, 4.2, 3.4]}, {"step": "Si3H8* → SiH3SiH2SiH2* + H*", "times": "7/6", "rev-vdW-DF2": [-0.61, 0.12, 13.0, 13.1, 13.1], "r²SCAN+rVV10": [-0.5, 0.28, 11.3, 11.7, 12.0], "optB88-vdW": [-0.65, 0.09, 13.0, 13.1, 13.1], "RPBE": [-0.66, 0.11, 13.0, 13.1, 13.1], "bonds_at_the_saddle": "Si–H 1.93 Å", "log10_prefactor": 14.1}, {"step": "SiH3SiH2SiH2* → SiH2SiH2* + SiH3*", "times": "7/6", "rev-vdW-DF2": [-0.6, 0.52, 7.5, 8.5, 9.1], "r²SCAN+rVV10": [-0.78, 0.61, 6.6, 7.7, 8.5], "optB88-vdW": [-0.6, 0.49, 7.9, 8.8, 9.4], "RPBE": [-0.66, 0.53, 7.4, 8.4, 9.1], "bonds_at_the_saddle": "Si–Si 2.75 Å", "log10_prefactor": 13.1}, {"step": "TiCl3* → TiCl2* + Cl*", "rev-vdW-DF2": [-0.17, 0.72, 4.7, 6.1, 7.0], "r²SCAN+rVV10": [-0.11, 0.82, 3.7, 5.2, 6.3], "optB88-vdW": [-0.17, 0.77, 4.2, 5.6, 6.6], "RPBE": [-0.16, 0.88, 3.0, 4.7, 5.8], "bonds_at_the_saddle": "Ti–Cl 3.29 Å", "log10_prefactor": 12.4}, {"step": "TiCl2* → TiCl* + Cl*", "rev-vdW-DF2": [0.85, 1.15, 0.5, 2.7, 4.2], "r²SCAN+rVV10": [0.92, 1.27, -0.7, 1.6, 3.3], "optB88-vdW": [0.84, 1.16, 0.4, 2.6, 4.1], "RPBE": [0.79, 1.19, 0.1, 2.3, 3.9], "bonds_at_the_saddle": "Ti–Cl 3.40 Å", "log10_prefactor": 12.8}, {"step": "SiH2SiH2* → 2 SiH2*", "times": "7/6", "rev-vdW-DF2": [-0.94, 0.19, 10.8, 11.1, 11.3], "r²SCAN+rVV10": [-1.1, 0.22, 10.5, 10.9, 11.1], "optB88-vdW": [-0.88, 0.24, 10.2, 10.6, 10.9], "RPBE": [-0.9, 0.26, 10.0, 10.5, 10.8], "bonds_at_the_saddle": "Si–Si 2.76 Å", "log10_prefactor": 12.8}, {"step": "TiCl* → Ti* + Cl*", "rev-vdW-DF2": [0.63, 0.82, 3.6, 5.2, 6.2], "r²SCAN+rVV10": [0.68, 0.88, 3.0, 4.7, 5.8], "optB88-vdW": [0.6, 0.81, 3.7, 5.2, 6.3], "RPBE": [0.62, 0.87, 3.2, 4.8, 5.9], "bonds_at_the_saddle": "Ti–Cl 5.00 Å", "log10_prefactor": 12.4}, {"step": "SiH3* → SiH2* + H*", "times": "7/6", "rev-vdW-DF2": [-0.07, 0.37, 9.9, 10.6, 11.0], "r²SCAN+rVV10": [-0.07, 0.4, 9.7, 10.3, 10.8], "optB88-vdW": [-0.06, 0.36, 10.0, 10.7, 11.1], "RPBE": [-0.03, 0.41, 9.5, 10.2, 10.7], "bonds_at_the_saddle": "Si–H 2.75 Å", "log10_prefactor": 13.8}, {"step": "SiH2* → SiH* + H*", "times": "7/2", "rev-vdW-DF2": [0.02, 0.31, 10.5, 11.0, 11.4], "r²SCAN+rVV10": [0.13, 0.35, 10.1, 10.7, 11.1], "optB88-vdW": [0.03, 0.34, 10.2, 10.7, 11.2], "RPBE": [0.09, 0.32, 10.4, 10.9, 11.3], "bonds_at_the_saddle": "Si–H 2.15 Å", "log10_prefactor": 13.7}, {"step": "SiH* → Si* + H*", "times": "7/2", "rev-vdW-DF2": [-0.06, 0.19, 11.5, 11.9, 12.1], "r²SCAN+rVV10": [-0.04, 0.22, 11.2, 11.6, 11.8], "optB88-vdW": [-0.04, 0.22, 11.2, 11.6, 11.8], "RPBE": [-0.04, 0.19, 11.6, 11.9, 12.1], "bonds_at_the_saddle": "Si–H 1.98 Å", "log10_prefactor": 13.5}, {"step": "C2* + H* → CHC*", "times": "1/8", "rev-vdW-DF2": [-0.15, 0.78, 5.1, 6.6, 7.6], "r²SCAN+rVV10": [-0.16, 0.83, 4.6, 6.1, 7.2], "optB88-vdW": [-0.17, 0.81, 4.7, 6.2, 7.3], "RPBE": [-0.21, 0.79, 5.0, 6.5, 7.5], "bonds_at_the_saddle": "C–H 1.62 Å", "log10_prefactor": 13.4}, {"step": "CHC* + H* → CH2C*", "times": "1/8", "rev-vdW-DF2": [-0.49, 0.59, 6.8, 7.9, 8.7], "r²SCAN+rVV10": [-0.53, 0.59, 6.7, 7.9, 8.7], "optB88-vdW": [-0.55, 0.59, 6.8, 7.9, 8.7], "RPBE": [-0.68, 0.53, 7.4, 8.5, 9.2], "bonds_at_the_saddle": "C–H 1.72 Å", "log10_prefactor": 13.1}, {"step": "CH2C* + H* → CH2CH*", "times": "1/8", "rev-vdW-DF2": [-0.22, 0.53, 8.0, 8.9, 9.6], "r²SCAN+rVV10": [-0.28, 0.55, 7.8, 8.8, 9.5], "optB88-vdW": [-0.22, 0.58, 7.5, 8.5, 9.3], "RPBE": [-0.25, 0.54, 7.9, 8.9, 9.5], "bonds_at_the_saddle": "C–H 1.68 Å", "log10_prefactor": 13.6}, {"step": "CH2CH* + H* → C2H4*", "times": "1/8", "rev-vdW-DF2": [0.0, 0.85, 3.7, 5.3, 6.5], "r²SCAN+rVV10": [-0.04, 0.91, 3.1, 4.8, 6.1], "optB88-vdW": [-0.01, 0.86, 3.6, 5.3, 6.4], "RPBE": [-0.16, 0.77, 4.5, 6.0, 7.0], "bonds_at_the_saddle": "C–H 1.52 Å", "log10_prefactor": 12.8}, {"step": "C2H4* → C2H4(g)", "times": "1/8", "rev-vdW-DF2": [1.35, 1.35, 3.5, 5.9, 7.6], "r²SCAN+rVV10": [1.51, 1.51, 1.8, 4.5, 6.4], "optB88-vdW": [1.31, 1.31, 4.0, 6.3, 7.9], "RPBE": [0.65, 0.65, 11.0, 12.1, 12.8], "log10_prefactor": 17.8}, {"step": "Cl* + Si* → SiCl*", "times": "3/2", "rev-vdW-DF2": [1.02, 1.03, 1.0, 3.0, 4.3], "r²SCAN+rVV10": [0.97, 0.98, 1.5, 3.3, 4.6], "optB88-vdW": [1.07, 1.07, 0.5, 2.6, 4.0], "RPBE": [0.91, 0.93, 2.1, 3.8, 5.1], "bonds_at_the_saddle": "Si–Cl 2.11 Å", "log10_prefactor": 12.0}, {"step": "SiCl* + Cl* → SiCl2*", "times": "3/2", "rev-vdW-DF2": [0.21, 0.23, 9.3, 9.7, 10.0], "r²SCAN+rVV10": [0.21, 0.23, 9.2, 9.7, 10.0], "optB88-vdW": [0.27, 0.27, 8.8, 9.3, 9.7], "RPBE": [0.42, 0.43, 7.2, 8.0, 8.5], "bonds_at_the_saddle": "Si–Cl 2.56 Å", "log10_prefactor": 11.7}, {"step": "SiCl2* → SiCl2(g)", "times": "3/2", "rev-vdW-DF2": [3.43, 3.43, -18.3, -12.2, -7.9], "r²SCAN+rVV10": [3.86, 3.86, -23.0, -16.0, -11.1], "optB88-vdW": [3.34, 3.34, -17.4, -11.4, -7.2], "RPBE": [2.53, 2.53, -8.8, -4.3, -1.1], "log10_prefactor": 18.0}, {"step": "2 H* → H2*", "times": "53/12", "rev-vdW-DF2": [0.09, 0.53, 7.7, 8.7, 9.4], "r²SCAN+rVV10": [0.08, 0.51, 8.0, 8.9, 9.5], "optB88-vdW": [0.07, 0.58, 7.2, 8.2, 9.0], "RPBE": [0.02, 0.5, 8.0, 8.9, 9.6], "bonds_at_the_saddle": "H–H 1.12 Å", "log10_prefactor": 13.3}, {"step": "H2* → H2(g)", "times": "53/12", "rev-vdW-DF2": [0.39, 0.39, 10.4, 10.9, 11.3], "r²SCAN+rVV10": [0.43, 0.43, 9.9, 10.5, 11.0], "optB88-vdW": [0.38, 0.38, 10.4, 11.0, 11.3], "RPBE": [0.17, 0.17, 12.7, 12.8, 12.9], "log10_prefactor": 14.3}, {"step": "Ti* → Ti(s)", "reaction_energy_eV": {"rev-vdW-DF2": -0.28, "r²SCAN+rVV10": -0.21, "optB88-vdW": -0.27, "RPBE": -0.27}}, {"step": "1/2 Ti(s) + Si* → 1/2 TiSi2(s)", "times": "2", "reaction_energy_eV": {"rev-vdW-DF2": -0.21, "r²SCAN+rVV10": -0.22, "optB88-vdW": -0.13, "RPBE": -0.18}}]}]}, "competing_reactions": {"fastest_steps_of_each_reactant_and_ligand": {"Ti(CH3)Cl3*": [{"step": "Ti(CH3)Cl3* → TiCl3* + CH3*", "values": "as above"}, {"step": "Ti(CH3)Cl3* → Ti(CH3)Cl2* + Cl*, with no saddle by assumption", "note": "Many starts of Ti(CH3)Cl3* fell apart as they relaxed on the learned potential PET-MAD, so the simulation lets it split and rejoin with no saddle, beside any path that has one. DFT didn't test that.", "reaction_energy_eV": {"rev-vdW-DF2": -0.88, "r²SCAN+rVV10": -1.0, "optB88-vdW": -0.95, "RPBE": -1.19}}, {"step": "Ti(CH3)Cl3* → Ti(CH3)Cl2* + Cl*", "rev-vdW-DF2": [-0.88, 0.18, 11.1, 11.4, 11.6], "r²SCAN+rVV10": [-1.0, 0.13, 11.6, 11.8, 12.0], "optB88-vdW": [-0.95, 0.17, 11.1, 11.4, 11.6], "RPBE": [-1.19, 0.13, 11.6, 11.8, 11.9], "bonds_at_the_saddle": "Ti–Cl 3.69 Å", "log10_prefactor": 12.9}, {"step": "Ti(CH3)Cl3* → Ti(CH3)Cl3(g)", "rev-vdW-DF2": [3.15, 3.15, -14.0, -8.4, -4.4], "r²SCAN+rVV10": [3.23, 3.23, -15.0, -9.1, -5.1], "optB88-vdW": [3.13, 3.13, -13.9, -8.3, -4.3], "RPBE": [1.48, 1.48, 3.7, 6.2, 8.0], "log10_prefactor": 19.3}], "Si3H8*": [{"step": "Si3H8* → SiH3SiH2SiH2* + H*", "values": "as above"}, {"step": "Si3H8* → SiH3SiHSiH3* + H*, with no saddle by assumption", "note": "Many starts of Si3H8* fell apart as they relaxed on the learned potential PET-MAD, so the simulation lets it split and rejoin with no saddle, beside any path that has one. DFT didn't test that.", "reaction_energy_eV": {"rev-vdW-DF2": -0.62, "r²SCAN+rVV10": -0.6, "optB88-vdW": -0.65, "RPBE": -0.61}}, {"step": "Si3H8* → SiH3SiHSiH3* + H*", "rev-vdW-DF2": [-0.62, 0.12, 12.1, 12.3, 12.5], "r²SCAN+rVV10": [-0.6, 0.14, 11.9, 12.1, 12.3], "optB88-vdW": [-0.65, 0.11, 12.2, 12.4, 12.6], "RPBE": [-0.61, 0.12, 12.1, 12.3, 12.5], "bonds_at_the_saddle": "Si–H 2.16 Å", "log10_prefactor": 13.4}, {"step": "Si3H8* → Si3H8(g)", "rev-vdW-DF2": [2.23, 2.23, -4.1, 0.1, 3.0], "r²SCAN+rVV10": [2.44, 2.44, -6.4, -1.8, 1.4], "optB88-vdW": [1.89, 1.89, -0.5, 3.1, 5.5], "RPBE": [0.68, 0.68, 12.4, 13.1, 13.1], "log10_prefactor": 19.7}], "CH3*": [{"step": "CH3* → CH2* + H*", "values": "as above"}, {"step": "CH3* → CH3(g)", "rev-vdW-DF2": [2.33, 2.33, -7.0, -2.9, -0.1], "r²SCAN+rVV10": [2.25, 2.25, -6.2, -2.2, 0.5], "optB88-vdW": [2.3, 2.3, -6.7, -2.7, 0.2], "RPBE": [1.8, 1.8, -1.4, 1.7, 3.9], "log10_prefactor": 17.5}]}, "the_precursor_alone": {"about": "One dose and purge of the precursor on the clean face at 400 °C, in rev-vdW-DF2's simulation.", "gases_given_off_less_taken_up_per_nm2": {"Ti(CH3)Cl3(g)": -110, "H2(g)": 89, "TiCl3(g)": 73, "C2H2(g)": 33, "TiCl4(g)": 27, "CH3(g)": 22, "CH4(g)": 3.4}, "left_on_each_nm2": {"C2*": 8.1, "Si*": 0.14}, "doubt": "For its gases to leave at 400 °C, the model's crowding has to weaken their binding: TiCl3's by at least 1.8 eV. On a real face they may stay, or react in another way.", "one_of_its_routes": "Ti(CH3)Cl3(g) → TiCl3(g) + CH3(g)", "steps": [{"step": "Ti(CH3)Cl3(g) → Ti(CH3)Cl3*", "values": "as above"}, {"step": "Ti(CH3)Cl3* → TiCl3* + CH3*", "values": "as above"}, {"step": "TiCl3* → TiCl3(g)", "rev-vdW-DF2": [4.41, 4.41, -28.2, -20.2, -14.6], "r²SCAN+rVV10": [4.48, 4.48, -29.0, -20.9, -15.2], "optB88-vdW": [4.41, 4.41, -28.2, -20.2, -14.7], "RPBE": [3.15, 3.15, -14.9, -9.2, -5.3], "log10_prefactor": 18.5}, {"step": "CH3* → CH3(g)", "values": "as above"}]}, "by_thermodynamics": {"about": "Each reactant's most favourable overall reaction by itself or with the film, whatever its rate, among the calculated solids and this network's gases, by rev-vdW-DF2's free energy at 300 °C.", "Ti(CH3)Cl3": {"reaction": "1/4 TiSi2(s) + Ti(CH3)Cl3(g) → 1/2 SiC(s) + 1/2 TiC(s) + 3/4 TiCl4(g) + 3/2 H2(g)", "electronic energy, and free energy at 200, 300 and 400 °C with each gas at 1 bar, in eV": {"rev-vdW-DF2": [-0.47, -1.2, -1.3, -1.4], "r²SCAN+rVV10": [-0.39, -1.12, -1.22, -1.32], "optB88-vdW": [-0.52, -1.25, -1.35, -1.45], "RPBE": [0.02, -0.71, -0.81, -0.91]}, "agreement": "The functionals agree on the sign at 300 °C, where they differ by up to 0.54 eV, or 46% of its mean size."}, "Si3H8": {"reaction": "Si3H8(g) → 3 Si(s) + 4 H2(g)", "electronic energy, and free energy at 200, 300 and 400 °C with each gas at 1 bar, in eV": {"rev-vdW-DF2": [-0.87, -2.29, -2.55, -2.82], "r²SCAN+rVV10": [-0.72, -2.15, -2.41, -2.68], "optB88-vdW": [-0.78, -2.2, -2.47, -2.74], "RPBE": [-0.21, -1.63, -1.89, -2.16]}, "agreement": "The functionals agree on the sign at 300 °C, where they differ by up to 0.66 eV, or 28% of its mean size."}}, "decomposition_in_the_gas": {"method": "Single points in Gaussian bases in our DFT code, on PBE0-D3(BJ) structures, for the single steps that a search with the learned potential OrbMol-v2 found likeliest. Saddles have transition-state theory's rates, and bonds that break without one a ceiling, from rejoining at every collision. The rates are for 10 Pa of the vapour in 100 Pa of N2, and are forward ones alone, so less is lost where the products rejoin. Surfaces, chains and routes of several steps aren't counted, and can be far faster. Against 5 measured rates of silanes' and aluminium alkyls' eliminations at high pressure, the rates were off by a mean factor of 18.1 in ωB97M-V, 19.8 in PBE0-D3(BJ) and 86.0 in r²SCAN-D4. As free-energy barriers, in ωB97M-V, 8 differences between them of over 0.2 eV (0.68 on average) were 29% off, and 100% had the right sign. So ωB97M-V missed our pass mark (tenfold, with differences under 50% off and 85% right in sign). No transition metal's rate was checked, nor the slowing at low pressure. These rates aren't in the simulation.", "Ti(CH3)Cl3": {"fastest_at_400_°C": "Ti(CH3)Cl3 → TiCl3 + CH3", "log10 of a ceiling on the calculated channels' forward rate per second at 200, 300 and 400 °C": {"ωB97M-V": [-5.4, -1.9, 0.3], "PBE0-D3(BJ)": [-5.9, -2.3, 0.0], "r²SCAN-D4": [-7.2, -3.2, -0.7], "ωB97M(2)": [-7.0, -3.1, -0.6], "CCSD(T)": [-7.2, -3.2, -0.7]}}, "Si3H8": {"fastest_at_400_°C": "Si3H8 → SiH3SiH + SiH4", "log10 of a ceiling on the calculated channels' forward rate per second at 200, 300 and 400 °C": {"ωB97M-V": [-6.4, -2.3, 0.6], "PBE0-D3(BJ)": [-8.8, -4.2, -1.2], "r²SCAN-D4": [-8.9, -4.2, -1.1], "ωB97M(2)": [-6.9, -2.7, 0.2], "CCSD(T)": [-7.0, -2.7, 0.2]}}}}, "simulated_growth": {"about": "Simulated every 25 °C. Growth is the metal's atoms a nm² in the last cycle, and counts from 0.15. It's unlimited, as in chemical vapour deposition, if it's over 30 or if a dose of the precursor by itself still deposits over a quarter as much after 200 to 1,900 s of it, on the shared steps, which lack any traps or routes that this cycle's add. That deposit may then still be changing, by tenfold or more. What one reactant deposits otherwise is named at about that share, and etching is a net loss of the metal. Such rates assume an endless supply of gas. Self-limited growth needn't be saturated, since the cycle may clear the residues that stop a reactant by itself. A window is where growth is self-limited, the metal's share of the deposit is within 9 at.% of the film's, the precursor doesn't go on depositing with its residues, and no foreign solid is named. One is named only if it's favoured at the end of every dose (in unlimited growth, of the precursor's), among the elements and the incomplete set of compounds, nearly all binary, that were calculated. The face also has to hold over one atom a nm² of each of its foreign elements, even if only in whole ligands, so a solid may be favoured within a window too. Of several, the one that gains most for each of its atoms is named, though another may be more stable. Where the cycles swing, and no solid passes that test in all of them, one that passes it in over half of them is named. All four functionals put every checked deposition from a halide, a carbonyl or RuO4 too far uphill, by about half of its enthalpy's mean size, so a lack of growth, or etching, may be false even where they agree.", "doubt": "Any metal from the precursor by itself grows at this compound face's rates, though it would soon cover the face, so such growth may be false. The precursor's carbon has no sink in the model's main runs, so any that stays shuts the face, and limits the growth by assumption. A lack of deposition by the precursor alone, or a window's upper end, is therefore no sign that it's stable. In the other limit, if its carbon can also become graphite with no barrier, which may be too easy, the precursor alone first goes on depositing at 275 °C in rev-vdW-DF2. Only bare C atoms and chains become graphite, so any other fragments can jam the face, and delay that by over 100 K. TiCl3 leaves as fast as its vapour pressure in the model allows at 175 °C in rev-vdW-DF2; 200 to 225 °C in r²SCAN+rVV10; 225 to 250 °C in optB88-vdW. That rate is an upper bound, and the pressure can be several powers of ten off, so any etching, onset or end of growth there is unsure. Near or below the simulated amounts of Si*, DFT's layers rebuild the face or react, so their saturation is unsure, and a real face may go on reacting.", "rev-vdW-DF2": {"outcomes": {"50 to 75 °C": "no growth of TiSi2, with solid C favoured", "100 °C": "no growth of TiSi2, with solid SiC favoured", "125 to 650 °C": "no growth of TiSi2, with solid C favoured"}, "°C": [100, 150, 200, 250, 300, 350, 400], "Ti in a cycle": [0, 0, 0, 0, 0, 0, 0], "Si in a cycle": [0, 0, 0.0076, 0, 0, 0, 0], "Ti from the precursor alone, with no sink for its carbon": [0, 0, 0, 0.0094, 0, 0, 0], "Ti from the precursor alone, if its residues can form solids, and its carbon graphite, with no barrier": [0, 0, 0, 0.14, 0.65, 4.5, 32], "still_changing_in_the_last_cycle": "200 °C", "C left in broken ligands by its first dose": [3.0, 3.4, 6.6, 6.9, 7.1, 8.1, 16], "at_400_°C_where_the_cycles_give_no_growth": {"left_on_each_nm2": {"Si*": 15, "C2*": 8.2}, "most_limiting_step": "The face is still slowly filling with C, of which the doses remove less than they bring."}}, "r²SCAN+rVV10": {"outcomes": {"50 to 200 °C": "no growth of TiSi2, with solid SiC favoured", "225 to 300 °C": "no growth of TiSi2, with solid C favoured", "325 to 650 °C": "no growth of TiSi2, with solid SiC favoured"}, "°C": [100, 150, 200, 250, 300, 350, 400], "Ti in a cycle": [0, 0, 0, 0, 0, 0, 0], "Si in a cycle": [0, 0, 0, 0, 0, 0, 0], "Ti from the precursor alone, with no sink for its carbon": [0, 0, 0, 0.023, 0, 0, 0], "Ti from the precursor alone, if its residues can form solids, and its carbon graphite, with no barrier": [0, 0, 0, 0.007, 0.57, 1.9, 11], "C left in broken ligands by its first dose": [3.0, 3.0, 3.8, 7.5, 9.2, 12, 16], "at_400_°C_where_the_cycles_give_no_growth": {"left_on_each_nm2": {"Si*": 14, "C2*": 8.2}, "most_limiting_step": "The face is still slowly filling with C, of which the doses remove less than they bring."}}, "optB88-vdW": {"outcomes": {"50 to 175 °C": "no growth of TiSi2, with solid SiC favoured", "200 to 225 °C": "no growth of TiSi2, with solid C favoured", "250 °C": "no growth of TiSi2, with solid SiC favoured", "275 °C": "no growth of TiSi2, with solid C favoured", "300 to 550 °C": "no growth of TiSi2, with solid C favoured; the precursor by itself deposits more if its residues can form TiC", "575 to 650 °C": "no growth of TiSi2, with solid C favoured"}, "°C": [100, 150, 200, 250, 300, 350, 400], "Ti in a cycle": [0, 0, 0, 0, 0, 0, 0], "Si in a cycle": [0, 0, 0, 0, 0, 0, 0], "Ti from the precursor alone, with no sink for its carbon": [0, 0, 0, 0.016, 0.027, 0.35, 0], "the same if its residues can form solids": [0, 0, 0, 0.026, 0.53, 4.7, 31], "Ti from the precursor alone, if its residues can form solids, and its carbon graphite, with no barrier": [0, 0, 0, 0.027, 0.92, 5.0, 35], "still_changing_in_the_last_cycle": "225 °C", "C left in broken ligands by its first dose": [3.0, 3.1, 5.8, 6.5, 6.5, 4.0, 8.1], "at_400_°C_where_the_cycles_give_no_growth": {"left_on_each_nm2": {"Si*": 14, "C2*": 8.2}, "most_limiting_step": "The face is still slowly filling with C, of which the doses remove less than they bring."}}, "RPBE": {"outcomes": {"50 to 125 °C": "no growth of TiSi2, with solid SiC favoured", "150 to 275 °C": "no growth of TiSi2, with solid C favoured", "300 °C": "self-limited growth, with solid C favoured", "325 °C": "self-limited growth, with solid C favoured; the precursor by itself deposits more if its residues can form TiC", "350 to 575 °C": "no growth of TiSi2, with solid C favoured; the precursor by itself deposits more if its residues can form TiC", "600 to 650 °C": "self-limited growth, with solid C favoured; the precursor by itself deposits more if its residues can form TiC"}, "°C": [100, 150, 200, 250, 300, 350, 400], "Ti in a cycle": [0, 0, 0, 0.065, 0.29, 0, 0], "Si in a cycle": [0, 0, 0.0076, 0.13, 0.59, 0, 0], "Ti from the precursor alone, with no sink for its carbon": [0, 0, 0.0055, 0, 0, 0, 0], "the same if its residues can form solids": [0, 0, 0.0055, 0.029, 0.1, 1.1, 8.7], "Ti from the precursor alone, if its residues can form solids, and its carbon graphite, with no barrier": [0, 0, 0.0051, 0.023, 0.11, 1.1, 7.7], "still_changing_in_the_last_cycle": "325 to 350 and 450 °C", "earlier_cycles_that_did_grow_where_the_last_doesn't,_if_ten_or_more": {"350 °C": 15}, "C left in broken ligands by its first dose": [3.7, 4.4, 5.8, 5.1, 3.7, 2.2, 5.4], "at_275_°C_where_the_cycles_give_no_growth": {"left_on_each_nm2": {"Si*": 10, "TiCl2*": 2.0, "SiCH3*": 1.7, "C2*": 1.5}}}, "rev-vdW-DF2, if every adsorbate crowds every other": {"50 °C": "no growth of TiSi2, with solid TiC favoured", "75 to 125 °C": "no growth of TiSi2, with solid SiC favoured", "150 to 275 °C": "no growth of TiSi2, with solid C favoured", "300 °C": "no growth of TiSi2, with solid C favoured; the precursor by itself deposits more if its residues can form TiC", "325 °C": "no growth of TiSi2, with solid SiC favoured", "350 to 500 °C": "no growth of TiSi2", "525 to 650 °C": "unlimited growth"}, "rev-vdW-DF2, if a metal atom can join or leave the film with one halogen, as at a kink": {"50 to 75 °C": "no growth of TiSi2, with solid C favoured", "100 °C": "no growth of TiSi2, with solid SiC favoured", "125 to 650 °C": "no growth of TiSi2, with solid C favoured"}}, "one_simulated_cycle": {"about": "Cycle 100 of rev-vdW-DF2's simulation at 400 °C, on each nm². Only the largest amounts are given.", "doses": [{"dose": "Ti(CH3)Cl3", "gases_given_off_less_taken_up": {}, "left_after_its_purge": {"Si*": 15, "C2*": 8.2}, "change_in_solids": {}}, {"dose": "Si3H8", "gases_given_off_less_taken_up": {}, "left_after_its_purge": {"Si*": 15, "C2*": 8.2}, "change_in_solids": {}}]}, "simulated_window_up_to_400_°C": {"rev-vdW-DF2": "none", "r²SCAN+rVV10": "none", "optB88-vdW": "none", "RPBE": "none", "agreement": "No functional has one.", "rev-vdW-DF2, if every adsorbate crowds every other": "none", "rev-vdW-DF2, if the steps whose tops weren't found have no barrier": "none", "rev-vdW-DF2, if a metal atom can join or leave the film with one halogen, as at a kink": "none", "self-limited growth, without the window's other conditions": {"rev-vdW-DF2": "none", "r²SCAN+rVV10": "none", "optB88-vdW": "none", "RPBE": "300 to 325 °C"}}}